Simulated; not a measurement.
{"formula": "WFe5Al4", "space_group": "P4/mmm", "property": "electric field gradients and quadrupole couplings", "method": {"name": "r²SCAN", "program": "dft", "known_error": "In our tests on 74 crystals, none a known magnet or with a U, 83 quadrupole couplings lay typically 10% from the measured ones, but small ones can be far off, and in four salts with nearly degenerate d orbitals Fe's Mössbauer splittings were mostly 1.6 to 3 times too large."}, "notes": ["The gradients are for atoms at rest. Vzz is the tensor's principal value of largest size. A coupling is the size of eQVzz/h, for the isotope's tabulated quadrupole moment Q (Stone, IAEA, INDC(NDS)-0833, 2021). A site's number counts its element's sites in the structure's order.", "Spin–orbit coupling is left out, which can move the gradients at and beside W. In our tests it moved some heavy elements' by next to nothing, and Bi's in Bi₂Se₃ by over half.", "We haven't compared a gradient at W with measurement, so the known error doesn't cover it.", "The gradients are those of the magnetic state, whose order, uneven filling of the orbitals or slight distortion can give a site a gradient or an asymmetry that the structure's symmetry forbids. Where it makes a site's atoms differ, the largest is given. An NQR line leaves out the hyperfine field of that order, which would split it.", "The remaining notes are on the crystal's structure and ground state.", "r²SCAN puts the magnetic metals Cr, Fe and Co too low in energy beside many of their compounds, so one that has been made can seem unstable, most of all where that element is among its competing phases.", "r²SCAN can give a metal moments that are too large, or that the real one lacks, and can choose the wrong order."], "caution": "Some of these results are doubtful; see the notes after them.", "structure": {"cell": {"a": 2.976, "c": 14.315}, "sites": [["W", "1a", 0, 0, 0], ["Fe", "1d", 0.5, 0.5, 0.5], ["Fe", "2h", 0.5, 0.5, 0.1062], ["Fe", "2h", 0.5, 0.5, 0.3063], ["Al", "2g", 0, 0, 0.2058], ["Al", "2g", 0, 0, 0.4022]], "relaxed_in": "r²SCAN", "starting_structure": "a calculated one from the Alexandria database"}, "values": {"sites": {"W": {"Vzz_1e21_V_per_m2": 9.28, "asymmetry": 0.0}, "Fe1": {"Vzz_1e21_V_per_m2": null}, "Fe2": {"Vzz_1e21_V_per_m2": -0.73, "asymmetry": 0.0}, "Fe3": {"Vzz_1e21_V_per_m2": 0.17, "asymmetry": 0.0}, "Al1": {"Vzz_1e21_V_per_m2": -0.52, "asymmetry": 0.0, "Vzz_axis": "along c (towards a neighbouring Al)", "isotope": "27Al", "quadrupole_coupling_size_MHz": 1.85, "highest_NQR_line_MHz": 0.555}, "Al2": {"Vzz_1e21_V_per_m2": 0.2, "asymmetry": 0.0, "Vzz_axis": "along c (towards a neighbouring Al)", "isotope": "27Al", "quadrupole_coupling_size_MHz": 0.709, "highest_NQR_line_MHz": 0.213}}}, "ground_state": {"method": "r²SCAN", "program": "dft", "energy_above_hull_meV_per_atom": 83, "magnetic_order": "antiferromagnetic"}, "notes_on_the_results": {"notes": ["In 10²¹ V/m², Vzz comes out as +0.17 (asymmetry 0.00) at Fe1. That isn't given as a value, since it changes much with the k-points.", "By Löwdin's projections, Al1's p orbital along the axis of Vzz holds 0.90 electrons, and the two across it 0.84 each on average; Al2's p orbital along the axis of Vzz holds 0.82 electrons, and the two across it 0.84 each on average. These counts move charge from anions to cations, so they compare only between sites with like neighbours, and to about 0.03 electron. In our tests an imbalance of under 0.2 electron followed the gradient poorly.", "At W, Fe2 and Fe3, a coarser mesh of k-points may change the gradient by up to a quarter, or by 0.04 × 10²¹ V/m² where it is small."]}, "run_times": {"this_property": ["r²SCAN single point with electric field gradients, 2 runs (20 atoms, spin-polarised): 83 s (400 k-points) and 2.1 min (1,125 k-points) on 16 vCPUs (Intel Xeon).", "r²SCAN single point (20 atoms, 392 k-points, spin-polarised): 78 s on 16 vCPUs (Intel Xeon).", "Together these used 77 vCPU-minutes."]}}